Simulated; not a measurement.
{"formula": "K4NiO4", "space_group": "P4_2/nmc", "property": "electric field gradients and quadrupole couplings", "method": {"name": "r²SCAN+U (U = 2.4 eV on Ni)", "program": "our DFT code", "known_error": "In our tests on 74 crystals, none a known magnet or with a U, 83 quadrupole couplings lay typically 10% from the measured ones, but small ones can be far off, and in four salts with nearly degenerate d orbitals Fe's Mössbauer splittings were mostly 1.6 to 3 times too large."}, "notes": ["The gradients are for atoms at rest. Vzz is the tensor's principal value of largest size. A coupling is the size of eQVzz/h, for the isotope's tabulated quadrupole moment Q (Stone, IAEA, INDC(NDS)-0833, 2021).", "The gradient at Ni is less sure than the known error says. In our repeats of gradients over 0.3 × 10²¹ V/m² that passed our other checks, our DFT code's and VASP's sizes differed by over a quarter at 17 of 48 sites of Ni and 12 of 44 of Ir, against 4% of all others.", "The gradients are those of the magnetic state, whose order, uneven filling of the orbitals or slight distortion can give a site a gradient or an asymmetry that the structure's symmetry forbids. Where it makes a site's atoms differ, the largest is given. An NQR line leaves out the hyperfine field of that order, which would split it.", "The remaining notes are on the crystal's structure and ground state.", "In our tests on oxides, the gap in r²SCAN with a U missed measured ones by 0.5 eV on average, and was about as often too wide as too narrow.", "r²SCAN+U can choose the wrong magnetic order, or give one to a crystal that really has none."], "caution": "Some of these results are doubtful; see the notes after them.", "structure": {"origin_choice": 2, "cell": {"a": 7.375, "c": 5.831}, "sites": [["K", "8g", 0.25, 0.0308, 0.6156], ["Ni", "2a", 0.75, 0.25, 0.75], ["O", "8g", 0.25, 0.5462, 0.0741]], "relaxed_in": "r²SCAN+U (U = 2.4 eV on Ni)", "starting_structure": "a calculated one from the Alexandria database"}, "values": {"sites": {"K": {"Vzz_1e21_V_per_m2": 1.81, "asymmetry": 0.63, "Vzz_axis": "at 32° to its shortest bond (to O)", "isotope": "39K", "quadrupole_coupling_size_MHz": 2.64, "highest_NQR_line_MHz": 1.4}, "Ni": {"Vzz_1e21_V_per_m2": -13.0, "asymmetry": 0.0, "isotope": "61Ni", "quadrupole_coupling_size_MHz": 50.9, "highest_NQR_line_MHz": 25.4}, "O": {"Vzz_1e21_V_per_m2": 5.61, "asymmetry": 0.9, "isotope": "17O", "quadrupole_coupling_size_MHz": 3.48, "highest_NQR_line_MHz": 0.935}}}, "ground_state": {"method": "r²SCAN+U", "program": "our DFT code", "energy_above_hull_meV_per_atom": 67, "magnetic_order": "antiferromagnetic"}, "notes_on_the_results": {"notes": ["Where the asymmetry is near 1, Vzz's sign and axis say little.", "The remaining notes are on the crystal's structure and ground state.", "The electrons with a U may settle in several states, and this is the lowest that a search found in this cell."]}, "run_times": {"this_property": ["Our DFT code, r²SCAN+U single point with electric field gradients (18 atoms, 175 k-points, spin-polarised): 39 s on 16 vCPUs (Intel Xeon)."]}}